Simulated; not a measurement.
{"formula": "W3Se4S2", "space_group": "P-6m2", "property": "point defect", "of": {"defect": "interstitial Se"}, "method": {"name": "r²SCAN+rVV10 supercell at one k-point, searched from several starting structures in PBEsol, corrected for its size, and set against HSE06's band edges", "program": "VASP 6.6.1, with our DFT code for the band edges and the permittivity, and pydefect 0.10.1 for the correction"}, "notes": ["Charges from +2 to −2 were calculated, in a supercell of 81 atoms whose images lie 9.8 Å apart. There, at one mean-value k-point, away from Γ, VASP relaxed 23 defect structures with PBEsol, and then, with r²SCAN+rVV10, the best at each charge that the defect held. A relaxation stops, often at its first step in the second functional, once it is predicted to gain under 4 meV more in the first or 8 meV in the second, and that gain is counted. One that runs out of steps may have up to 50 meV left. The size correction (after Kumagai and Oba) uses a static permittivity of 5.3 to 13.9 by axis.", "Each charge's spin was chosen at a k-point that splits degenerate levels, and in PBEsol unless another came close there, so a higher one may be the true one. Only its likeliest places were calculated, so a lower one may have been missed. Only the nearest neighbours are listed, so longer bonds may be left out.", "The remaining notes are on the crystal's structure and ground state.", "With spin–orbit coupling a gap in r²SCAN+rVV10 is usually too narrow, so it needn't be nearer the real one than the gap without."], "caution": "Some of these results are doubtful; see the notes after them.", "values": {"stable_charges": null, "transition_levels": null, "formation_energy_with_fermi_level_at_valence_band_top_eV": null, "formation_energy_with_fermi_level_in_mid_gap_eV": null}, "structure": {"cell": {"a": 3.253, "c": 20.001}, "sites": [["W", "1a", 0, 0, 0], ["W", "2h", "1/3", "2/3", 0.3197], ["Se", "2g", 0, 0, 0.2356], ["Se", "2g", 0, 0, 0.4038], ["S", "2h", "1/3", "2/3", 0.0768]], "relaxed_in": "r²SCAN+rVV10", "starting_structure": "a calculated one from the Alexandria database"}, "ground_state": {"method": "r²SCAN+rVV10", "program": "our DFT code", "energy_above_hull_meV_per_atom": 21, "magnetic_order": "none"}, "notes_on_the_results": {"notes": ["The perfect crystal gains by a distortion that a defect or a carrier set off in another calculation, so it is probably unstable at 0 K, and these numbers are for the undistorted form.", "The band edges are HSE06's, by our DFT code, 1.1 eV apart. Aligned by the mean electrostatic potential, HSE06's valence-band top lies 0.21 eV below r²SCAN+rVV10's, and its conduction-band bottom 0.10 eV above r²SCAN+rVV10's, whose gap is 0.77 eV with the supercell's settings. These values leave out spin–orbit coupling, which narrows the ground state's gap by 0.14 eV. Unless it is said below, a deep level stays put while those edges move, so its depth changes by that edge's shift.", "The defect's levels aren't settled, since at a charge of 0 the whole cell rearranged. Started from the same rearrangement, the perfect supercell gains nothing that matters in PBEsol, so the rearrangement is the defect's own, and reaches too far for this cell.", "The study goes on without counting those runs of the defect, so none of the numbers below is settled. As the Fermi level rises through the gap, the defect's charge goes from +2 to 0, then −2. (+2/0) lies 0.59 eV above the valence-band top and 0.48 eV below the conduction-band bottom. It takes more than one electron at once, but there the charge +1 lies 0.03 eV higher, so near that a negative U isn't shown. (0/−2) lies 0.84 eV above the valence-band top and 0.23 eV below the conduction-band bottom. It takes more than one electron at once, but there the charge −1 lies 0.06 eV higher, so near that a negative U isn't shown.", "At a charge of −2, it has 6 Se at 2.84 Å. At a charge of 0, with two unpaired electrons and 38% of the atoms' spin on one Se, it has 6 Se at 2.70 to 3.28 Å. At a charge of +2, it has 4 Se at 2.59 Å.", "Formation energy, not settled: 2.72 eV with the Fermi level in mid-gap (1.64 eV at the valence-band top and 2.36 eV at the conduction-band bottom), under the conditions of growth that favour the defect most, with a chemical potential, counted from the element at 0 K, of 0.00 eV for Se, in equilibrium with elemental Se. Under the conditions that favour it least, it costs 0.92 eV more. These energies put the crystal 21 meV per atom above its competing phases of other formulas, which is within the functional's error, so it is taken as level with them, which narrows the chemical potentials' range or fixes them.", "At a charge of 0 the defect can capture a hole from the valence-band top, which frees 0.56 eV. Its luminescence isn't settled, since its levels aren't, so these numbers are only for information. The atoms then move, by 20.7 amu^½ Å in mass-weighted distance, and give 0.22 eV to phonons, so the emission peaks at 0.34 eV. By the forces that set off that motion, the phonons' mean energy is 9 meV, and so the Huang–Rhys factor is 25. That makes the band 0.10 eV wide at half its height in the cold, and 0.25 eV at 300 K. The two states' parabolas cross 0.13 eV up, which is the classical barrier to capture without light. Any error in HSE06's gap passes into these energies. This capture is at the level (+1/0), 0.56 eV above the valence-band top and 0.51 eV below the conduction-band bottom. That isn't among the levels above, since the state at a charge of +1 misses being stable by 0.03 eV where it comes nearest. In that state, with one unpaired electron and 37% of the atoms' spin on one Se, it has 4 Se at 2.49 to 2.83 Å.", "At a charge of +2 and 0 at least one starting structure didn't settle, or rearranged the whole cell, and is left out. That near the conduction-band bottom, and at so high a charge, (0/−2) may not lie in the gap at all, given the error of the correction for the cell's size. Not every starting structure settled in the search for a distortion that traps an electron at a charge of +2, so a lower state at a charge of +1 may have been missed.", "These further numbers aren't settled. Another state at a charge of 0 isn't counted, since the whole cell rearranged. If it is counted, then by r²SCAN+rVV10's own states, at +2, +1, 0, −1 and −2, (+2/0) lies 0.18 eV above the valence-band top. The formation energy in mid-gap is then 2.00 eV, under the conditions of growth that favour the defect most.", "The remaining notes are on the crystal's structure and ground state.", "At its size, the gap in r²SCAN+rVV10 is typically 20 to 40% too narrow, by our tests, and can be under half the real one."], "on_the_method": {"known_error": "This sort of defect wasn't checked systematically, but donors' levels deeper than 0.1 eV were 0.4 eV from measured ones on average, and anion vacancies' 0.6 eV; formation energies were 0.5 eV off for Schottky and Frenkel pairs, nearly all in halides, and a like calculation of neutral oxygen vacancies was 0.8 eV off."}}, "run_times": {"this_property": ["Our DFT code, r²SCAN single point, 2 runs (9 atoms): 12 s (98 k-points) and 19 s (288 k-points) on 4 vCPUs (AMD EPYC).", "Our DFT code, r²SCAN single point with band energies, 3 runs (9 atoms, 200 k-points): from 18 s (bands at 6 k-points) to 24 s (bands at 79 k-points) on 4 vCPUs (AMD EPYC), summing to 65 s.", "Our DFT code, HSE06 single point with band energies (9 atoms, 128 k-points, bands at 3 k-points): 1.8 min on 16 vCPUs (Intel Xeon).", "Our DFT code, HSE06 single point (9 atoms, 128 k-points): 55 s on 16 vCPUs (Intel Xeon).", "Our DFT code, r²SCAN single point with band energies (9 atoms, 162 k-points, bands at 4 k-points): 13 s on 4 vCPUs (Intel Xeon).", "Our DFT code, r²SCAN DFPT Γ-point phonons, permittivity and Born charges with their ground state (9 atoms, 200 k-points, further k-points of its own for the field's response): 65 s on 16 vCPUs (Intel Xeon).", "pydefect, finite-size charge corrections, 20 runs: 2 to 4 s each on 4 vCPUs, summing to 57 s.", "Its runs, timed or not, include those on the perfect crystal, and any on an element, but not those behind its hull of competing phases."]}}